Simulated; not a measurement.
{"material": "amorphous Al₀.₆La₀.₄O₁.₅ on 4H-SiC", "family": "amorphous insulators on GaN and silicon carbide", "design": {"channel": "4H-SiC", "host": "Al", "guest": "La", "share": 0.4, "nitrogen": 0}, "what": "one periodic stack of amorphous Al₀.₆La₀.₄O₁.₅ and 4H-SiC(0001), with two interfaces", "formula": "Al24La16C120H24O72Si120", "method": "Quenched from the melt with the learned potential PET-MAD, and partly relaxed in r²SCAN with the channel's inner planes held. The barriers use this stack's line-up, HSE06 edges for the channel, and dielectric-dependent PBE0 edges for the vibrating glass. The channel is two mirrored halves, whose backs are capped with hydrogen and face each other across a gap.", "check_against_measurements": {"summary": "Barriers for holes were compared with 18 photoemission values from three groups, mostly of simple oxides on GaN. A change of insulator within one group's values was 0.63 eV off, against 1.03 eV for predicting no change, but among the metal oxides alone it was hardly better than predicting no change. Barriers for electrons failed the same check (1.6 eV off, no better than no change), and oxynitrides, the interface's own dipole and the other properties are unchecked.", "properties": {"barrier for holes": {"bar": "missed, with an error in a change of 0.63 eV, where 0.5 was allowed and predicting no change gives 1.03", "least_change_taken_as_resolved": "0.65 eV"}}, "failed": {"barrier for electrons": "an error in a change of 1.63 eV, against a bar of 0.50 and 1.60 for predicting no change"}}, "known_limit": "Against 12 measured cases on GaN and SiC, ten of this method's conduction edges were within about 0.8 eV, as often high as low. MgO's was about 3 eV too low, and that of an oxide of Al and Ti 1.5 eV too high. So a change in the barrier for electrons between insulators was no better than predicting none.", "caveats": ["By our own rule, a cell is partly crystallised if its cations' strongest Bragg peak is over half a perfect crystal's. Glassy ones have 0.15 to 0.4 of it, and some lie between.", "The hybrid's gaps of these glasses can miss those of real films by about 2 eV either way. Silica's is 9.9 eV against a measured 8.9 (Afanas'ev and Stesmans, 2000), and MgO's barriers on GaN are 2.3 eV for holes and 0.1 for electrons, against a measured 1.2 and 2.8 (Supardan and colleagues, 2019)."], "against_photoemission": "This very pair wasn't compared. In the check's Al₂O₃ on 4H-SiC, the insulator's conduction edge over the channel's valence edge is 0.82 eV below one group's measured value, and the barrier for holes is 0.71 eV above one group's measured value. This design may miss by another amount.", "quench_ps": 13.8, "partly_crystallised": false, "strongest_bragg_peak_of_the_cations": 0.205, "barriers_ev": {"electrons": 0.155, "holes": 3.034}, "r2scan_gap_at_one_k_point_ev": 2.588, "largest_force_left_ev_angstrom": 0.04, "structure_from_learned_potential": {"lattice_angstrom": [[9.228, 5.328, 0.0], [-9.228, 5.328, 0.0], [0.0, 0.0, 45.536]], "sites_fractional": [["Si", 0.9986, 0.5012, 0.6017], ["Si", 0.168, 0.8353, 0.6004], ["Si", 0.0071, 0.004, 0.6016], ["Si", 0.1638, 0.3318, 0.6018], ["Si", 0.3301, 0.6703, 0.601], ["Si", 0.3361, 0.1723, 0.6006], ["Si", 0.5036, 0.4998, 0.6035], ["Si", 0.6645, 0.8308, 0.6023], ["Si", 0.4974, 0.9992, 0.6007], ["Si", 0.6686, 0.3347, 0.6016], ["Si", 0.8399, 0.6752, 0.6056], ["Si", 0.8317, 0.1707, 0.6001], ["C", 0.1644, 0.6674, 0.587], ["C", 0.333, 0.003, 0.5876], ["C", 0.1681, 0.1687, 0.5871], ["C", 0.3345, 0.5015, 0.5896], ["C", 0.4999, 0.8334, 0.5876], ["C", 0.5033, 0.336, 0.5879], ["C", 0.6697, 0.6669, 0.5894], ["C", 0.8356, 0.0014, 0.5896], ["C", 0.6645, 0.1671, 0.5871], ["C", 0.8339, 0.5048, 0.5892], ["C", 0.0014, 0.8365, 0.5883], ["C", 0.0, 0.3359, 0.5876], ["Si", 0.166, 0.6665, 0.5461], ["Si", 0.3331, 0.0006, 0.5462], ["Si", 0.1666, 0.1667, 0.5461], ["Si", 0.3339, 0.5003, 0.5472], ["Si", 0.5, 0.833, 0.5464], ["Si", 0.5009, 0.3342, 0.5465], ["Si", 0.6674, 0.6662, 0.5474], ["Si", 0.8338, 0.9999, 0.547], ["Si", 0.6661, 0.1669, 0.5461], ["Si", 0.8333, 0.5015, 0.5472], ["Si", 0.9995, 0.8334, 0.5467], ["Si", 0.0002, 0.3341, 0.5463], ["C", 0.1667, 0.5, 0.5328], ["C", 0.3333, 0.8333, 0.5328], ["C", 0.1667, 1.0, 0.5328], ["C", 0.3333, 0.3333, 0.5328], ["C", 0.5, 0.6667, 0.5328], ["C", 0.5, 0.1667, 0.5328], ["C", 0.6667, 0.5, 0.5328], ["C", 0.8333, 0.8333, 0.5328], ["C", 0.6667, 1.0, 0.5328], ["C", 0.8333, 0.3333, 0.5328], ["C", 0.0, 0.6667, 0.5328], ["C", 0.0, 0.1667, 0.5328], ["Si", 0.1667, 0.5, 0.4912], ["Si", 0.3333, 0.8333, 0.4912], ["Si", 0.1667, 1.0, 0.4912], ["Si", 0.3333, 0.3333, 0.4912], ["Si", 0.5, 0.6667, 0.4912], ["Si", 0.5, 0.1667, 0.4912], ["Si", 0.6667, 0.5, 0.4912], ["Si", 0.8333, 0.8333, 0.4912], ["Si", 0.6667, 1.0, 0.4912], ["Si", 0.8333, 0.3333, 0.4912], ["Si", 0.0, 0.6667, 0.4912], ["Si", 0.0, 0.1667, 0.4912], ["C", 0.1667, 0.6667, 0.4774], ["C", 0.3333, 0.0, 0.4774], ["C", 0.1667, 0.1667, 0.4774], ["C", 0.3333, 0.5, 0.4774], ["C", 0.5, 0.8333, 0.4774], ["C", 0.5, 0.3333, 0.4774], ["C", 0.6667, 0.6667, 0.4774], ["C", 0.8333, 0.0, 0.4774], ["C", 0.6667, 0.1667, 0.4774], ["C", 0.8333, 0.5, 0.4774], ["C", 0.0, 0.8333, 0.4774], ["C", 0.0, 0.3333, 0.4774], ["Si", 0.1667, 0.6667, 0.4359], ["Si", 0.3333, 0.0, 0.4359], ["Si", 0.1667, 0.1667, 0.4359], ["Si", 0.3333, 0.5, 0.4359], ["Si", 0.5, 0.8333, 0.4359], ["Si", 0.5, 0.3333, 0.4359], ["Si", 0.6667, 0.6667, 0.4359], ["Si", 0.8333, 0.0, 0.4359], ["Si", 0.6667, 0.1667, 0.4359], ["Si", 0.8333, 0.5, 0.4359], ["Si", 0.0, 0.8333, 0.4359], ["Si", 0.0, 0.3333, 0.4359], ["C", 1.0, 0.5, 0.4222], ["C", 0.1667, 0.8333, 0.4222], ["C", 0.0, 0.0, 0.4222], ["C", 0.1667, 0.3333, 0.4222], ["C", 0.3333, 0.6667, 0.4222], ["C", 0.3333, 0.1667, 0.4222], ["C", 0.5, 0.5, 0.4222], ["C", 0.6667, 0.8333, 0.4222], ["C", 0.5, 1.0, 0.4222], ["C", 0.6667, 0.3333, 0.4222], ["C", 0.8333, 0.6667, 0.4222], ["C", 0.8333, 0.1667, 0.4222], ["Si", 1.0, 0.5, 0.3806], ["Si", 0.1667, 0.8333, 0.3806], ["Si", 0.0, 0.0, 0.3806], ["Si", 0.1667, 0.3333, 0.3806], ["Si", 0.3333, 0.6667, 0.3806], ["Si", 0.3333, 0.1667, 0.3806], ["Si", 0.5, 0.5, 0.3806], ["Si", 0.6667, 0.8333, 0.3806], ["Si", 0.5, 1.0, 0.3806], ["Si", 0.6667, 0.3333, 0.3806], ["Si", 0.8333, 0.6667, 0.3806], ["Si", 0.8333, 0.1667, 0.3806], ["C", 0.1667, 0.6667, 0.3668], ["C", 0.3333, 0.0, 0.3668], ["C", 0.1667, 0.1667, 0.3668], ["C", 0.3333, 0.5, 0.3668], ["C", 0.5, 0.8333, 0.3668], ["C", 0.5, 0.3333, 0.3668], ["C", 0.6667, 0.6667, 0.3668], ["C", 0.8333, 0.0, 0.3668], ["C", 0.6667, 0.1667, 0.3668], ["C", 0.8333, 0.5, 0.3668], ["C", 0.0, 0.8333, 0.3668], ["C", 0.0, 0.3333, 0.3668], ["H", 0.1667, 0.6667, 0.3433], ["H", 0.3333, 0.0, 0.3433], ["H", 0.1667, 0.1667, 0.3433], ["H", 0.3333, 0.5, 0.3433], ["H", 0.5, 0.8333, 0.3433], ["H", 0.5, 0.3333, 0.3433], ["H", 0.6667, 0.6667, 0.3433], ["H", 0.8333, 0.0, 0.3433], ["H", 0.6667, 0.1667, 0.3433], ["H", 0.8333, 0.5, 0.3433], ["H", 0.0, 0.8333, 0.3433], ["H", 0.0, 0.3333, 0.3433], ["Si", 0.0032, 0.5033, 0.9976], ["Si", 0.1718, 0.838, 0.0009], ["Si", 0.003, 0.0028, 0.999], ["Si", 0.1738, 0.3412, 0.0007], ["Si", 0.3385, 0.6686, 0.9987], ["Si", 0.3354, 0.1703, 1.0], ["Si", 0.5038, 0.5021, 0.9994], ["Si", 0.6677, 0.8333, 0.9988], ["Si", 0.5026, 0.0047, 0.0002], ["Si", 0.6693, 0.3372, 0.0022], ["Si", 0.837, 0.6721, 0.0011], ["Si", 0.8355, 0.1677, 0.9982], ["C", 0.1709, 0.6684, 0.0124], ["C", 0.337, 0.0037, 0.0142], ["C", 0.1681, 0.169, 0.0133], ["C", 0.3403, 0.5063, 0.0143], ["C", 0.5029, 0.8371, 0.0127], ["C", 0.5015, 0.3364, 0.0143], ["C", 0.6691, 0.6695, 0.0137], ["C", 0.8345, 0.0004, 0.0124], ["C", 0.6701, 0.1689, 0.0138], ["C", 0.8376, 0.5042, 0.0135], ["C", 0.0042, 0.8376, 0.0143], ["C", 0.001, 0.3358, 0.0127], ["Si", 0.1674, 0.6663, 0.0547], ["Si", 0.334, 0.0007, 0.0555], ["Si", 0.1667, 0.1667, 0.055], ["Si", 0.3347, 0.5014, 0.0553], ["Si", 0.5004, 0.8338, 0.0549], ["Si", 0.4998, 0.334, 0.0555], ["Si", 0.6668, 0.6673, 0.0552], ["Si", 0.8335, 1.0, 0.0546], ["Si", 0.6674, 0.1667, 0.0553], ["Si", 0.8345, 0.5008, 0.0552], ["Si", 0.0007, 0.8344, 0.0555], ["Si", 0.9997, 0.3338, 0.0546], ["C", 0.1667, 0.5, 0.069], ["C", 0.3333, 0.8333, 0.069], ["C", 0.1667, 1.0, 0.069], ["C", 0.3333, 0.3333, 0.069], ["C", 0.5, 0.6667, 0.069], ["C", 0.5, 0.1667, 0.069], ["C", 0.6667, 0.5, 0.069], ["C", 0.8333, 0.8333, 0.069], ["C", 0.6667, 1.0, 0.069], ["C", 0.8333, 0.3333, 0.069], ["C", 0.0, 0.6667, 0.069], ["C", 0.0, 0.1667, 0.069], ["Si", 0.1667, 0.5, 0.1106], ["Si", 0.3333, 0.8333, 0.1106], ["Si", 0.1667, 1.0, 0.1106], ["Si", 0.3333, 0.3333, 0.1106], ["Si", 0.5, 0.6667, 0.1106], ["Si", 0.5, 0.1667, 0.1106], ["Si", 0.6667, 0.5, 0.1106], ["Si", 0.8333, 0.8333, 0.1106], ["Si", 0.6667, 1.0, 0.1106], ["Si", 0.8333, 0.3333, 0.1106], ["Si", 0.0, 0.6667, 0.1106], ["Si", 0.0, 0.1667, 0.1106], ["C", 0.1667, 0.6667, 0.1244], ["C", 0.3333, 0.0, 0.1244], ["C", 0.1667, 0.1667, 0.1244], ["C", 0.3333, 0.5, 0.1244], ["C", 0.5, 0.8333, 0.1244], ["C", 0.5, 0.3333, 0.1244], ["C", 0.6667, 0.6667, 0.1244], ["C", 0.8333, 0.0, 0.1244], ["C", 0.6667, 0.1667, 0.1244], ["C", 0.8333, 0.5, 0.1244], ["C", 0.0, 0.8333, 0.1244], ["C", 0.0, 0.3333, 0.1244], ["Si", 0.1667, 0.6667, 0.1659], ["Si", 0.3333, 0.0, 0.1659], ["Si", 0.1667, 0.1667, 0.1659], ["Si", 0.3333, 0.5, 0.1659], ["Si", 0.5, 0.8333, 0.1659], ["Si", 0.5, 0.3333, 0.1659], ["Si", 0.6667, 0.6667, 0.1659], ["Si", 0.8333, 0.0, 0.1659], ["Si", 0.6667, 0.1667, 0.1659], ["Si", 0.8333, 0.5, 0.1659], ["Si", 0.0, 0.8333, 0.1659], ["Si", 0.0, 0.3333, 0.1659], ["C", 1.0, 0.5, 0.1796], ["C", 0.1667, 0.8333, 0.1796], ["C", 0.0, 0.0, 0.1796], ["C", 0.1667, 0.3333, 0.1796], ["C", 0.3333, 0.6667, 0.1796], ["C", 0.3333, 0.1667, 0.1796], ["C", 0.5, 0.5, 0.1796], ["C", 0.6667, 0.8333, 0.1796], ["C", 0.5, 1.0, 0.1796], ["C", 0.6667, 0.3333, 0.1796], ["C", 0.8333, 0.6667, 0.1796], ["C", 0.8333, 0.1667, 0.1796], ["Si", 1.0, 0.5, 0.2212], ["Si", 0.1667, 0.8333, 0.2212], ["Si", 0.0, 0.0, 0.2212], ["Si", 0.1667, 0.3333, 0.2212], ["Si", 0.3333, 0.6667, 0.2212], ["Si", 0.3333, 0.1667, 0.2212], ["Si", 0.5, 0.5, 0.2212], ["Si", 0.6667, 0.8333, 0.2212], ["Si", 0.5, 1.0, 0.2212], ["Si", 0.6667, 0.3333, 0.2212], ["Si", 0.8333, 0.6667, 0.2212], ["Si", 0.8333, 0.1667, 0.2212], ["C", 0.1667, 0.6667, 0.235], ["C", 0.3333, 0.0, 0.235], ["C", 0.1667, 0.1667, 0.235], ["C", 0.3333, 0.5, 0.235], ["C", 0.5, 0.8333, 0.235], ["C", 0.5, 0.3333, 0.235], ["C", 0.6667, 0.6667, 0.235], ["C", 0.8333, 0.0, 0.235], ["C", 0.6667, 0.1667, 0.235], ["C", 0.8333, 0.5, 0.235], ["C", 0.0, 0.8333, 0.235], ["C", 0.0, 0.3333, 0.235], ["H", 0.1667, 0.6667, 0.2585], ["H", 0.3333, 0.0, 0.2585], ["H", 0.1667, 0.1667, 0.2585], ["H", 0.3333, 0.5, 0.2585], ["H", 0.5, 0.8333, 0.2585], ["H", 0.5, 0.3333, 0.2585], ["H", 0.6667, 0.6667, 0.2585], ["H", 0.8333, 0.0, 0.2585], ["H", 0.6667, 0.1667, 0.2585], ["H", 0.8333, 0.5, 0.2585], ["H", 0.0, 0.8333, 0.2585], ["H", 0.0, 0.3333, 0.2585], ["O", 0.4405, 0.4095, 0.8771], ["Al", 0.1029, 0.9166, 0.7745], ["La", 0.6606, 0.9955, 0.9271], ["O", 0.9882, 0.9836, 0.7625], ["La", 0.8236, 0.5021, 0.9305], ["O", 0.1518, 0.4932, 0.9051], ["O", 0.5138, 0.5148, 0.9634], ["Al", 0.8865, 0.9147, 0.7301], ["O", 0.6571, 0.8239, 0.6379], ["O", 0.9361, 0.889, 0.6938], ["O", 0.7639, 0.2466, 0.7455], ["O", 0.4421, 0.1766, 0.7254], ["Al", 0.6873, 0.0938, 0.8272], ["La", 0.8197, 0.0124, 0.6694], ["La", 0.6293, 0.4198, 0.8472], ["O", 0.3678, 0.9115, 0.7002], ["O", 0.5533, 0.5191, 0.7053], ["Al", 0.0425, 0.2368, 0.8341], ["O", 0.6485, 0.8171, 0.9619], ["O", 0.9993, 0.5039, 0.6379], ["O", 0.4415, 0.3067, 0.8098], ["O", 0.0026, 0.9902, 0.9625], ["Al", 0.9385, 0.5601, 0.7801], ["La", 0.0649, 0.2465, 0.9284], ["O", 0.8319, 0.0415, 0.7241], ["O", 0.3405, 0.7845, 0.7908], ["O", 0.0166, 0.3653, 0.8533], ["Al", 0.1882, 0.182, 0.6575], ["O", 0.3357, 0.1905, 0.6365], ["O", 0.5954, 0.093, 0.7932], ["O", 0.1886, 0.9065, 0.7426], ["Al", 0.513, 0.1146, 0.8831], ["O", 0.5305, 0.5378, 0.7719], ["O", 0.0708, 0.5085, 0.7862], ["O", 0.8228, 0.4499, 0.8803], ["La", 0.8181, 0.6309, 0.6962], ["O", 0.6429, 0.8684, 0.7759], ["O", 0.764, 0.4774, 0.7976], ["O", 0.1528, 0.2804, 0.8006], ["O", 0.2179, 0.2947, 0.6891], ["Al", 0.8807, 0.3757, 0.7196], ["O", 0.4371, 0.9336, 0.8916], ["O", 0.1623, 0.6918, 0.8655], ["O", 0.6716, 0.194, 0.8561], ["O", 0.0008, 0.511, 0.9616], ["O", 0.5771, 0.214, 0.9148], ["Al", 0.5047, 0.1835, 0.9501], ["Al", 0.4791, 0.5912, 0.8712], ["O", 0.3567, 0.674, 0.9619], ["Al", 0.2972, 0.2268, 0.8785], ["O", 0.6599, 0.3319, 0.9661], ["Al", 0.7906, 0.2919, 0.6618], ["Al", 0.8496, 0.3046, 0.8747], ["O", 0.7747, 0.4035, 0.6912], ["O", 0.1625, 0.8242, 0.6366], ["O", 0.509, 0.4922, 0.6396], ["La", 0.2977, 0.8794, 0.8403], ["La", 0.3064, 0.5466, 0.7945], ["O", 0.5052, 0.0224, 0.9632], ["Al", 0.0636, 0.8745, 0.6635], ["Al", 0.289, 0.0156, 0.7132], ["O", 0.5538, 0.9123, 0.834], ["Al", 0.1436, 0.6547, 0.6567], ["O", 0.3256, 0.5662, 0.8489], ["Al", 0.2577, 0.1946, 0.815], ["Al", 0.1652, 0.5303, 0.868], ["O", 0.1943, 0.1608, 0.9085], ["Al", 0.4984, 0.9639, 0.6716], ["La", 0.5068, 0.2997, 0.6771], ["O", 0.1932, 0.3602, 0.9661], ["O", 0.8497, 0.6886, 0.965], ["La", 0.1962, 0.6811, 0.7306], ["O", 0.4803, 0.99, 0.6357], ["O", 0.6212, 0.6376, 0.8433], ["O", 0.8677, 0.706, 0.6415], ["O", 0.0699, 0.7256, 0.6848], ["O", 0.9858, 0.7422, 0.7879], ["O", 0.6378, 0.1354, 0.6821], ["Al", 0.5507, 0.6178, 0.7373], ["O", 0.5795, 0.8679, 0.6878], ["O", 0.389, 0.1391, 0.8625], ["La", 0.5697, 0.3056, 0.7687], ["O", 0.351, 0.1729, 0.9644], ["O", 0.8228, 0.1805, 0.6357], ["O", 0.1677, 0.8451, 0.9649], ["O", 0.168, 0.1905, 0.849], ["La", 0.5975, 0.0003, 0.7325], ["La", 0.2222, 0.728, 0.9223], ["O", 0.0649, 0.3945, 0.7312], ["O", 0.1963, 0.5636, 0.685], ["O", 0.5087, 0.6787, 0.9067], ["O", 0.9262, 0.2909, 0.686], ["O", 0.8654, 0.1309, 0.8203], ["O", 0.2108, 0.0428, 0.6814], ["O", 0.6753, 0.3304, 0.6378], ["O", 0.2118, 0.0214, 0.8035], ["O", 0.3105, 0.6791, 0.6368], ["O", 0.0326, 0.0118, 0.6395], ["Al", 0.0108, 0.8384, 0.949], ["O", 0.0108, 0.7454, 0.9176], ["La", 0.9494, 0.2046, 0.7662], ["La", 0.7404, 0.7275, 0.7957], ["Al", 0.5235, 0.898, 0.796], ["O", 0.9206, 0.5454, 0.7396], ["O", 0.1508, 0.3064, 0.637], ["O", 0.828, 0.1528, 0.9622], ["La", 0.4464, 0.624, 0.6714], ["Al", 0.1128, 0.3758, 0.6939], ["Al", 0.499, 0.6501, 0.9453], ["O", 0.4128, 0.6615, 0.7339], ["O", 0.746, 0.7381, 0.7382], ["O", 0.8405, 0.1755, 0.8988]]}, "structure_after_r2scan": {"lattice_angstrom": [[9.228, 5.328, 0.0], [-9.228, 5.328, 0.0], [0.0, 0.0, 45.536]], "sites_fractional": [["Si", 0.9963, 0.4979, 0.6018], ["Si", 0.1655, 0.832, 0.6007], ["Si", 0.0031, 0.0007, 0.6013], ["Si", 0.1621, 0.3297, 0.602], ["Si", 0.3285, 0.6689, 0.6017], ["Si", 0.3327, 0.1686, 0.6007], ["Si", 0.502, 0.4968, 0.6036], ["Si", 0.6607, 0.8277, 0.602], ["Si", 0.4948, 0.9973, 0.6008], ["Si", 0.6658, 0.3305, 0.6021], ["Si", 0.8374, 0.6727, 0.6052], ["Si", 0.8293, 0.1666, 0.6004], ["C", 0.163, 0.6649, 0.5873], ["C", 0.3303, 0.0002, 0.5876], ["C", 0.1655, 0.1663, 0.5872], ["C", 0.333, 0.5002, 0.5901], ["C", 0.4971, 0.8316, 0.5877], ["C", 0.5008, 0.3326, 0.5882], ["C", 0.6676, 0.6646, 0.5893], ["C", 0.8326, 0.9982, 0.5894], ["C", 0.6629, 0.1645, 0.5873], ["C", 0.8311, 0.5016, 0.5896], ["C", 0.9998, 0.8342, 0.5882], ["C", 0.9979, 0.3327, 0.5878], ["Si", 0.1659, 0.6661, 0.5462], ["Si", 0.3325, 0.0001, 0.5463], ["Si", 0.1662, 0.1663, 0.5462], ["Si", 0.3336, 0.5003, 0.5474], ["Si", 0.4993, 0.8326, 0.5465], ["Si", 0.5006, 0.3335, 0.5467], ["Si", 0.6671, 0.6657, 0.5474], ["Si", 0.8334, 0.9994, 0.5469], ["Si", 0.6657, 0.1664, 0.5462], ["Si", 0.8326, 0.5008, 0.5473], ["Si", 0.9995, 0.8332, 0.5466], ["Si", 0.9998, 0.3335, 0.5465], ["C", 0.1667, 0.5, 0.5328], ["C", 0.3333, 0.8333, 0.5328], ["C", 0.1667, 1.0, 0.5328], ["C", 0.3333, 0.3333, 0.5328], ["C", 0.5, 0.6667, 0.5328], ["C", 0.5, 0.1667, 0.5328], ["C", 0.6667, 0.5, 0.5328], ["C", 0.8333, 0.8333, 0.5328], ["C", 0.6667, 1.0, 0.5328], ["C", 0.8333, 0.3333, 0.5328], ["C", 0.0, 0.6667, 0.5328], ["C", 0.0, 0.1667, 0.5328], ["Si", 0.1667, 0.5, 0.4912], ["Si", 0.3333, 0.8333, 0.4912], ["Si", 0.1667, 1.0, 0.4912], ["Si", 0.3333, 0.3333, 0.4912], ["Si", 0.5, 0.6667, 0.4912], ["Si", 0.5, 0.1667, 0.4912], ["Si", 0.6667, 0.5, 0.4912], ["Si", 0.8333, 0.8333, 0.4912], ["Si", 0.6667, 1.0, 0.4912], ["Si", 0.8333, 0.3333, 0.4912], ["Si", 0.0, 0.6667, 0.4912], ["Si", 0.0, 0.1667, 0.4912], ["C", 0.1667, 0.6667, 0.4774], ["C", 0.3333, 0.0, 0.4774], ["C", 0.1667, 0.1667, 0.4774], ["C", 0.3333, 0.5, 0.4774], ["C", 0.5, 0.8333, 0.4774], ["C", 0.5, 0.3333, 0.4774], ["C", 0.6667, 0.6667, 0.4774], ["C", 0.8333, 0.0, 0.4774], ["C", 0.6667, 0.1667, 0.4774], ["C", 0.8333, 0.5, 0.4774], ["C", 0.0, 0.8333, 0.4774], ["C", 0.0, 0.3333, 0.4774], ["Si", 0.1667, 0.6667, 0.4359], ["Si", 0.3333, 0.0, 0.4359], ["Si", 0.1667, 0.1667, 0.4359], ["Si", 0.3333, 0.5, 0.4359], ["Si", 0.5, 0.8333, 0.4359], ["Si", 0.5, 0.3333, 0.4359], ["Si", 0.6667, 0.6667, 0.4359], ["Si", 0.8333, 0.0, 0.4359], ["Si", 0.6667, 0.1667, 0.4359], ["Si", 0.8333, 0.5, 0.4359], ["Si", 0.0, 0.8333, 0.4359], ["Si", 0.0, 0.3333, 0.4359], ["C", 1.0, 0.5, 0.4222], ["C", 0.1667, 0.8333, 0.4222], ["C", 0.0, 0.0, 0.4222], ["C", 0.1667, 0.3333, 0.4222], ["C", 0.3333, 0.6667, 0.4222], ["C", 0.3333, 0.1667, 0.4222], ["C", 0.5, 0.5, 0.4222], ["C", 0.6667, 0.8333, 0.4222], ["C", 0.5, 1.0, 0.4222], ["C", 0.6667, 0.3333, 0.4222], ["C", 0.8333, 0.6667, 0.4222], ["C", 0.8333, 0.1667, 0.4222], ["Si", 1.0, 0.5, 0.3806], ["Si", 0.1667, 0.8333, 0.3806], ["Si", 0.0, 0.0, 0.3806], ["Si", 0.1667, 0.3333, 0.3806], ["Si", 0.3333, 0.6667, 0.3806], ["Si", 0.3333, 0.1667, 0.3806], ["Si", 0.5, 0.5, 0.3806], ["Si", 0.6667, 0.8333, 0.3806], ["Si", 0.5, 1.0, 0.3806], ["Si", 0.6667, 0.3333, 0.3806], ["Si", 0.8333, 0.6667, 0.3806], ["Si", 0.8333, 0.1667, 0.3806], ["C", 0.1667, 0.6667, 0.3668], ["C", 0.3333, 0.0, 0.3668], ["C", 0.1667, 0.1667, 0.3668], ["C", 0.3333, 0.5, 0.3668], ["C", 0.5, 0.8333, 0.3668], ["C", 0.5, 0.3333, 0.3668], ["C", 0.6667, 0.6667, 0.3668], ["C", 0.8333, 0.0, 0.3668], ["C", 0.6667, 0.1667, 0.3668], ["C", 0.8333, 0.5, 0.3668], ["C", 0.0, 0.8333, 0.3668], ["C", 0.0, 0.3333, 0.3668], ["H", 0.1667, 0.6667, 0.3433], ["H", 0.3333, 0.0, 0.3433], ["H", 0.1667, 0.1667, 0.3433], ["H", 0.3333, 0.5, 0.3433], ["H", 0.5, 0.8333, 0.3433], ["H", 0.5, 0.3333, 0.3433], ["H", 0.6667, 0.6667, 0.3433], ["H", 0.8333, 0.0, 0.3433], ["H", 0.6667, 0.1667, 0.3433], ["H", 0.8333, 0.5, 0.3433], ["H", 0.0, 0.8333, 0.3433], ["H", 0.0, 0.3333, 0.3433], ["Si", 0.0009, 0.5004, 0.9977], ["Si", 0.17, 0.8349, 0.0009], ["Si", 0.001, 0.9993, 0.9992], ["Si", 0.1712, 0.3378, 0.0006], ["Si", 0.3366, 0.6658, 0.9991], ["Si", 0.3335, 0.1674, 0.0002], ["Si", 0.5015, 0.4983, 1.0], ["Si", 0.6653, 0.829, 0.999], ["Si", 0.5007, 0.0022, 0.0007], ["Si", 0.6669, 0.334, 0.0019], ["Si", 0.8348, 0.669, 0.001], ["Si", 0.8338, 0.1647, 0.9985], ["C", 0.1692, 0.6659, 0.0124], ["C", 0.3346, 0.0008, 0.0143], ["C", 0.1664, 0.1665, 0.0133], ["C", 0.3377, 0.5029, 0.0143], ["C", 0.5013, 0.8345, 0.0128], ["C", 0.5, 0.3333, 0.0145], ["C", 0.6674, 0.6664, 0.0139], ["C", 0.8327, 0.9972, 0.0124], ["C", 0.6689, 0.1669, 0.0139], ["C", 0.8352, 0.5012, 0.0133], ["C", 0.0025, 0.8346, 0.0143], ["C", 0.9995, 0.3334, 0.0127], ["Si", 0.1671, 0.6659, 0.0547], ["Si", 0.3335, 0.0001, 0.0555], ["Si", 0.1664, 0.1662, 0.0549], ["Si", 0.3343, 0.5008, 0.0553], ["Si", 0.5001, 0.8334, 0.0549], ["Si", 0.4995, 0.3335, 0.0555], ["Si", 0.6666, 0.6667, 0.0552], ["Si", 0.8331, 0.9992, 0.0546], ["Si", 0.6673, 0.1665, 0.0553], ["Si", 0.8339, 0.5001, 0.0551], ["Si", 0.0004, 0.8339, 0.0554], ["Si", 0.9993, 0.3333, 0.0545], ["C", 0.1667, 0.5, 0.069], ["C", 0.3333, 0.8333, 0.069], ["C", 0.1667, 1.0, 0.069], ["C", 0.3333, 0.3333, 0.069], ["C", 0.5, 0.6667, 0.069], ["C", 0.5, 0.1667, 0.069], ["C", 0.6667, 0.5, 0.069], ["C", 0.8333, 0.8333, 0.069], ["C", 0.6667, 1.0, 0.069], ["C", 0.8333, 0.3333, 0.069], ["C", 0.0, 0.6667, 0.069], ["C", 0.0, 0.1667, 0.069], ["Si", 0.1667, 0.5, 0.1106], ["Si", 0.3333, 0.8333, 0.1106], ["Si", 0.1667, 1.0, 0.1106], ["Si", 0.3333, 0.3333, 0.1106], ["Si", 0.5, 0.6667, 0.1106], ["Si", 0.5, 0.1667, 0.1106], ["Si", 0.6667, 0.5, 0.1106], ["Si", 0.8333, 0.8333, 0.1106], ["Si", 0.6667, 1.0, 0.1106], ["Si", 0.8333, 0.3333, 0.1106], ["Si", 0.0, 0.6667, 0.1106], ["Si", 0.0, 0.1667, 0.1106], ["C", 0.1667, 0.6667, 0.1244], ["C", 0.3333, 0.0, 0.1244], ["C", 0.1667, 0.1667, 0.1244], ["C", 0.3333, 0.5, 0.1244], ["C", 0.5, 0.8333, 0.1244], ["C", 0.5, 0.3333, 0.1244], ["C", 0.6667, 0.6667, 0.1244], ["C", 0.8333, 0.0, 0.1244], ["C", 0.6667, 0.1667, 0.1244], ["C", 0.8333, 0.5, 0.1244], ["C", 0.0, 0.8333, 0.1244], ["C", 0.0, 0.3333, 0.1244], ["Si", 0.1667, 0.6667, 0.1659], ["Si", 0.3333, 0.0, 0.1659], ["Si", 0.1667, 0.1667, 0.1659], ["Si", 0.3333, 0.5, 0.1659], ["Si", 0.5, 0.8333, 0.1659], ["Si", 0.5, 0.3333, 0.1659], ["Si", 0.6667, 0.6667, 0.1659], ["Si", 0.8333, 0.0, 0.1659], ["Si", 0.6667, 0.1667, 0.1659], ["Si", 0.8333, 0.5, 0.1659], ["Si", 0.0, 0.8333, 0.1659], ["Si", 0.0, 0.3333, 0.1659], ["C", 1.0, 0.5, 0.1796], ["C", 0.1667, 0.8333, 0.1796], ["C", 0.0, 0.0, 0.1796], ["C", 0.1667, 0.3333, 0.1796], ["C", 0.3333, 0.6667, 0.1796], ["C", 0.3333, 0.1667, 0.1796], ["C", 0.5, 0.5, 0.1796], ["C", 0.6667, 0.8333, 0.1796], ["C", 0.5, 1.0, 0.1796], ["C", 0.6667, 0.3333, 0.1796], ["C", 0.8333, 0.6667, 0.1796], ["C", 0.8333, 0.1667, 0.1796], ["Si", 1.0, 0.5, 0.2212], ["Si", 0.1667, 0.8333, 0.2212], ["Si", 0.0, 0.0, 0.2212], ["Si", 0.1667, 0.3333, 0.2212], ["Si", 0.3333, 0.6667, 0.2212], ["Si", 0.3333, 0.1667, 0.2212], ["Si", 0.5, 0.5, 0.2212], ["Si", 0.6667, 0.8333, 0.2212], ["Si", 0.5, 1.0, 0.2212], ["Si", 0.6667, 0.3333, 0.2212], ["Si", 0.8333, 0.6667, 0.2212], ["Si", 0.8333, 0.1667, 0.2212], ["C", 0.1667, 0.6667, 0.235], ["C", 0.3333, 0.0, 0.235], ["C", 0.1667, 0.1667, 0.235], ["C", 0.3333, 0.5, 0.235], ["C", 0.5, 0.8333, 0.235], ["C", 0.5, 0.3333, 0.235], ["C", 0.6667, 0.6667, 0.235], ["C", 0.8333, 0.0, 0.235], ["C", 0.6667, 0.1667, 0.235], ["C", 0.8333, 0.5, 0.235], ["C", 0.0, 0.8333, 0.235], ["C", 0.0, 0.3333, 0.235], ["H", 0.1667, 0.6667, 0.2585], ["H", 0.3333, 0.0, 0.2585], ["H", 0.1667, 0.1667, 0.2585], ["H", 0.3333, 0.5, 0.2585], ["H", 0.5, 0.8333, 0.2585], ["H", 0.5, 0.3333, 0.2585], ["H", 0.6667, 0.6667, 0.2585], ["H", 0.8333, 0.0, 0.2585], ["H", 0.6667, 0.1667, 0.2585], ["H", 0.8333, 0.5, 0.2585], ["H", 0.0, 0.8333, 0.2585], ["H", 0.0, 0.3333, 0.2585], ["O", 0.4211, 0.3784, 0.8767], ["Al", 0.0819, 0.8856, 0.774], ["La", 0.6525, 0.9856, 0.9288], ["O", 0.9649, 0.9507, 0.7628], ["La", 0.8202, 0.4965, 0.9303], ["O", 0.1352, 0.4739, 0.9051], ["O", 0.5089, 0.5065, 0.964], ["Al", 0.8645, 0.8851, 0.7301], ["O", 0.6476, 0.8176, 0.6375], ["O", 0.9197, 0.8678, 0.6939], ["O", 0.7463, 0.2209, 0.7458], ["O", 0.425, 0.1407, 0.7256], ["Al", 0.6683, 0.0643, 0.8274], ["La", 0.8043, 0.9923, 0.6696], ["La", 0.6115, 0.3887, 0.8475], ["O", 0.3499, 0.8827, 0.6987], ["O", 0.5353, 0.4855, 0.7053], ["Al", 0.025, 0.2088, 0.8344], ["O", 0.6433, 0.8078, 0.9621], ["O", 0.9969, 0.4995, 0.6377], ["O", 0.4221, 0.2702, 0.8098], ["O", 0.0, 0.9854, 0.9627], ["Al", 0.92, 0.5297, 0.7803], ["La", 0.0574, 0.2305, 0.9291], ["O", 0.8108, 0.0135, 0.7249], ["O", 0.3199, 0.7564, 0.7898], ["O", 0.0005, 0.3391, 0.8534], ["Al", 0.1773, 0.1703, 0.6569], ["O", 0.3272, 0.1809, 0.6367], ["O", 0.5808, 0.0635, 0.7926], ["O", 0.1709, 0.8773, 0.7424], ["Al", 0.4962, 0.0855, 0.8839], ["O", 0.5117, 0.5042, 0.7717], ["O", 0.0515, 0.4767, 0.7866], ["O", 0.8074, 0.4257, 0.8803], ["La", 0.8018, 0.6073, 0.6933], ["O", 0.6174, 0.8286, 0.7768], ["O", 0.7454, 0.4478, 0.7978], ["O", 0.1352, 0.2514, 0.8005], ["O", 0.2046, 0.2768, 0.6893], ["Al", 0.8634, 0.3512, 0.7202], ["O", 0.4261, 0.909, 0.8952], ["O", 0.1449, 0.6669, 0.8641], ["O", 0.6559, 0.1654, 0.8567], ["O", 0.9972, 0.5081, 0.9616], ["O", 0.5635, 0.1962, 0.9142], ["Al", 0.4995, 0.1769, 0.95], ["Al", 0.4618, 0.5617, 0.8712], ["O", 0.3539, 0.669, 0.9621], ["Al", 0.2781, 0.1951, 0.8786], ["O", 0.6556, 0.3263, 0.9656], ["Al", 0.7723, 0.2671, 0.6624], ["Al", 0.8344, 0.2802, 0.8749], ["O", 0.752, 0.375, 0.6926], ["O", 0.1558, 0.8164, 0.6369], ["O", 0.5076, 0.4859, 0.6396], ["La", 0.2731, 0.8541, 0.8389], ["La", 0.2899, 0.5188, 0.7946], ["O", 0.5026, 0.0189, 0.9639], ["Al", 0.0473, 0.8581, 0.6628], ["Al", 0.2683, 0.9831, 0.7123], ["O", 0.528, 0.8856, 0.8341], ["Al", 0.1371, 0.646, 0.6571], ["O", 0.3075, 0.5358, 0.8489], ["Al", 0.2374, 0.1642, 0.8146], ["Al", 0.1481, 0.506, 0.8678], ["O", 0.1735, 0.1295, 0.9084], ["Al", 0.4825, 0.9333, 0.6702], ["La", 0.4879, 0.268, 0.6779], ["O", 0.1867, 0.3537, 0.9659], ["O", 0.8479, 0.6843, 0.9649], ["La", 0.1792, 0.6522, 0.7316], ["O", 0.4746, 0.9882, 0.6358], ["O", 0.6032, 0.6066, 0.8431], ["O", 0.8644, 0.7047, 0.6413], ["O", 0.0553, 0.7091, 0.6847], ["O", 0.9683, 0.7118, 0.7881], ["O", 0.6255, 0.105, 0.6823], ["Al", 0.532, 0.585, 0.7371], ["O", 0.5612, 0.838, 0.688], ["O", 0.3701, 0.1061, 0.8632], ["La", 0.5504, 0.2787, 0.7685], ["O", 0.3479, 0.1682, 0.9647], ["O", 0.818, 0.1694, 0.6361], ["O", 0.1645, 0.8386, 0.9648], ["O", 0.1505, 0.1609, 0.8488], ["La", 0.5773, 0.9754, 0.7319], ["La", 0.2124, 0.7103, 0.9232], ["O", 0.0488, 0.3686, 0.7316], ["O", 0.1799, 0.5436, 0.685], ["O", 0.4966, 0.65, 0.9067], ["O", 0.911, 0.2724, 0.6866], ["O", 0.8475, 0.103, 0.8206], ["O", 0.1972, 0.0249, 0.6813], ["O", 0.6684, 0.3194, 0.6385], ["O", 0.1879, 0.9895, 0.8034], ["O", 0.3096, 0.6786, 0.6381], ["O", 0.0235, 0.0049, 0.6395], ["Al", 0.0093, 0.8341, 0.9489], ["O", 0.0051, 0.738, 0.9175], ["La", 0.9291, 0.1775, 0.7666], ["La", 0.7224, 0.6957, 0.7956], ["Al", 0.5031, 0.8682, 0.796], ["O", 0.9063, 0.5196, 0.7399], ["O", 0.1518, 0.3049, 0.6374], ["O", 0.8268, 0.1492, 0.9626], ["La", 0.4254, 0.5937, 0.6718], ["Al", 0.0974, 0.3558, 0.6942], ["Al", 0.4924, 0.6382, 0.9455], ["O", 0.3912, 0.6256, 0.7339], ["O", 0.7262, 0.7071, 0.7371], ["O", 0.8315, 0.1559, 0.8994]]}, "definitions": "The barrier for holes is the channel's valence edge less the insulator's, and that for electrons is the insulator's conduction edge less the channel's. By our own rule, the glass's valence edge passes over one filled level for every 20 anions, which in oxides usually puts it 0.2 to 0.7 eV under the highest, and with nitrogen can put it further. Its conduction edge passes over up to as many empty levels that are spread over fewer than ten atoms.", "run_times": ["r²SCAN and HSE06 on the channel's crystal (8 atoms): 8 s on 16 vCPUs (Intel Xeon).", "melt, quench and vibrations of the glass with PET-MAD, 6 runs (105 atoms): 1,071 to 1,302 s each on 4 vCPUs (Intel Xeon).", "r²SCAN relaxation of the glass in the DFT code, 6 runs (105 atoms): 210 to 512 s each on 16 vCPUs (AMD EPYC, Intel Xeon).", "levels of the glass in the DFT code, once with HSE06 and twice with dielectric-dependent PBE0, 6 runs (105 atoms): 208 to 375 s each on 16 vCPUs (AMD EPYC).", "melt and quench of the insulator on the channel with PET-MAD, 10 runs (280 atoms): 1,265 to 1,733 s each on 16 vCPUs (AMD EPYC).", "r²SCAN relaxation of the stack in the DFT code, 10 runs (376 atoms): 306 to 637 s each on 16 vCPUs (Intel Xeon)."]}